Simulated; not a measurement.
{"material": "amorphous SiO₂/largely crystalline HfO₂ with an oxide layer of 50% In and 50% Th", "family": "dipole layers between amorphous silica and largely crystalline hafnia", "design": {"dopant": "Th", "codopant": "In", "share": 50}, "added_cations_1e14_per_cm2": {"In": 3.63, "Th": 3.63}, "method": "Learned potentials made this structure. NEP89 quenched the two films, and PET-MAD relaxed them, and then, with every mass set to 25 u, melted the middle of the stack at 5000 K, held it at 3200 K for 4.5 ps, cooled it to 1400 K in 9 ps and then to 100 K, and relaxed it. r²SCAN at 500 eV (PAW, Γ point, dipole correction) then relaxed it for up to 12 steps, towards 0.12 eV/Å. Atoms tagged 0 stayed where the potentials put them, and those tagged 2 moved as one body. The undoped stacks' and crystalline oxides' values were calculated beforehand in the DFT code, with the same PAW files. A threshold shift is the vacuum step of a blank, which is the same stack with a layer of HfO₂, less this stack's.", "check_against_measurements": "This method missed its check: for six elements, differences between mean shifts were 0.32 V off, where 0.25 was allowed and predicting no change gives 0.44. That supports a large change's direction, and not its size. The other quantities are unchecked. No measured shift was compared for In. No measured shift was compared for Th.", "limits": "There is no silicon channel, gate metal or fixed charge, and the layer was put at the interface by hand. The potentials have no explicit long-range electrostatics. PET-MAD's energies favour large dipoles more than r²SCAN's do, so it probably exaggerates differences between layers. The slab's free faces can set its gap. The melt's height is fixed by an assumed volume for each oxide, which the added thickness mostly repeats.", "note": "This is one small glass. Its step scatters from glass to glass by 0.6 to 1.2 V, depending on the layer, so only the mean of many is a prediction. A state's shares are as the DFT code divides it among the atoms, and another division would give other shares.", "zero_of_the_shifts": "The blank only adds HfO₂ to HfO₂, which should shift nothing, yet its vacuum step lies 0.26 ± 0.05 V from that of the stack with no layer, for an unknown cause. So the zero of these shifts is unsure by about that much, and those from the blank were mostly more negative than the measured ones. This layer's mean shift is negative from the blank and positive from the stack with no layer, so the calculation doesn't show which way it moves a threshold.", "threshold_shift_of_all_cells_V": {"mean": -0.2, "standard_error": 0.065, "cells": 126, "mean_from_the_stack_with_no_layer": 0.063}, "r2SCAN": {"vacuum_step_hafnia_less_silica_eV": -0.512, "slab_gap_eV": 3.234, "highest_filled_state_shares": {"O": 0.94, "Si": 0.0, "Hf": 0.04, "Th": 0.01, "In": 0.01}, "lowest_empty_state_shares": {"O": 0.54, "Si": 0.05, "Hf": 0.04, "Th": 0.03, "In": 0.34}, "threshold_shift_V": -1.115, "largest_force_left_eV_per_angstrom": 0.066, "dopants": {"In": {"effective_coordination_number": 4.85, "oxygen_bond_angstrom": 2.124, "share_of_its_oxygens_on_Si": 0.18, "share_of_its_oxygens_on_Hf": 0.76}, "Th": {"effective_coordination_number": 5.85, "oxygen_bond_angstrom": 2.344, "share_of_its_oxygens_on_Si": 0.33, "share_of_its_oxygens_on_Hf": 0.62}}, "Si_O_Si_bridges": 43, "oxygens_on_one_Si": 10, "O_O_bonds": 0}, "structure_from_the_learned_potentials": {"cell_angstrom": [10.5, 10.5, 29.0], "elements": "O O O Si O Si Si Si O O O O O O Si O Si Si O O O O O O Si O Si O O Si Si Si O Si O O O Si Si O O O O O O O O Si O O O Si O Si O O O O O O Si O Si O Si O Si O Si O Si O O O O O O O Hf O O O O O O Hf Hf Hf O Hf O Hf O O Hf O O O O O O O O O O Hf O O Hf O O O O Hf O Hf Hf O O O O Hf O Hf O O Hf O O O Hf Hf O O Hf Hf Hf Hf O Hf Hf O O Hf O O Th In Th O O Th Th In O O O O O In O O O In O O", "tags": "1010001111111110011110001100010101011111001110111010111000000010011100001121121121221222111112221212112112221122111122222121122111112122222122211111111111111111111111", "positions_angstrom": [[7.743, 8.936, 11.847], [4.009, 0.845, 5.653], [1.423, 1.697, 12.101], [4.506, 9.771, 5.768], [3.148, 3.468, 6.121], [2.521, 4.906, 6.717], [3.041, 5.004, 9.66], [9.073, 2.966, 9.196], [5.525, 9.966, 12.334], [1.635, 5.641, 10.205], [7.677, 4.355, 14.992], [2.908, 9.754, 12.366], [0.838, 8.073, 10.092], [9.598, 6.705, 11.431], [4.418, 0.968, 14.946], [4.399, 2.02, 8.013], [7.486, 9.611, 5.96], [4.058, 2.254, 9.653], [5.735, 1.842, 14.731], [3.57, 1.1, 10.735], [7.251, 1.096, 11.246], [7.993, 0.663, 5.818], [10.472, 0.589, 6.203], [8.596, 8.468, 5.545], [6.714, 10.1, 11.206], [6.905, 6.747, 10.836], [9.773, 7.464, 6.101], [3.448, 8.718, 5.057], [9.188, 4.302, 8.231], [2.811, 0.897, 12.188], [3.411, 1.947, 6.716], [8.296, 7.631, 10.958], [0.634, 7.739, 5.212], [10.444, 2.416, 11.987], [2.069, 1.305, 7.374], [4.628, 7.772, 13.363], [1.531, 6.855, 12.504], [9.594, 0.66, 14.334], [0.805, 6.778, 11.091], [7.806, 3.374, 10.077], [2.666, 6.396, 6.009], [0.243, 10.16, 8.598], [8.807, 8.467, 9.666], [2.935, 3.409, 9.876], [10.4, 3.849, 12.748], [9.349, 5.873, 6.028], [6.099, 9.792, 9.734], [4.281, 8.888, 12.245], [9.52, 1.36, 12.838], [8.902, 1.745, 8.097], [5.424, 2.753, 10.277], [9.834, 4.478, 6.742], [4.411, 8.067, 10.858], [6.793, 2.671, 11.1], [10.162, 2.547, 10.358], [1.863, 9.152, 6.897], [10.144, 7.732, 7.678], [6.03, 9.548, 5.187], [9.42, 3.087, 5.937], [0.948, 4.583, 6.891], [9.185, 1.55, 6.496], [3.348, 5.159, 8.074], [5.373, 6.908, 10.216], [7.209, 9.273, 7.522], [2.166, 7.961, 5.783], [6.73, 3.432, 12.49], [10.282, 8.645, 8.998], [4.412, 5.605, 10.353], [1.078, 0.036, 7.259], [4.611, 9.432, 7.366], [5.838, 8.989, 8.32], [5.655, 7.423, 8.709], [9.775, 1.844, 15.477], [3.183, 6.365, 17.971], [1.623, 4.343, 23.89], [2.979, 0.984, 19.574], [8.307, 7.748, 20.001], [4.062, 0.834, 23.94], [5.861, 3.742, 14.289], [4.652, 9.893, 15.033], [1.658, 2.596, 21.934], [8.213, 4.354, 20.158], [1.622, 0.843, 23.887], [6.875, 7.838, 23.891], [0.524, 0.883, 20.2], [5.5, 4.337, 22.417], [0.252, 4.34, 22.415], [8.168, 6.086, 23.515], [0.57, 4.333, 20.365], [6.944, 2.64, 19.777], [5.799, 9.668, 18.295], [2.014, 6.072, 19.854], [5.716, 6.009, 18.378], [4.065, 4.336, 23.941], [5.499, 0.835, 22.418], [9.313, 0.839, 23.943], [5.404, 4.62, 16.169], [1.66, 9.588, 21.933], [0.384, 4.759, 15.448], [9.316, 4.338, 23.941], [8.285, 10.26, 14.666], [0.554, 7.794, 20.238], [9.631, 2.591, 22.125], [8.179, 0.838, 19.848], [8.446, 6.069, 17.992], [8.166, 9.586, 23.516], [9.636, 9.591, 22.127], [4.383, 2.586, 22.128], [7.219, 9.565, 19.778], [8.246, 2.757, 18.138], [6.91, 6.089, 21.932], [9.634, 6.088, 22.122], [3.001, 4.222, 19.519], [4.418, 4.458, 17.924], [5.761, 7.859, 20.201], [1.558, 5.96, 16.554], [8.165, 2.588, 23.518], [4.385, 9.585, 22.125], [6.911, 9.582, 21.934], [6.874, 4.34, 23.888], [1.624, 7.837, 23.884], [4.532, 0.75, 18.359], [1.661, 6.085, 21.929], [9.79, 7.789, 18.519], [3.114, 7.856, 19.983], [4.385, 6.086, 22.125], [0.249, 0.842, 22.418], [5.675, 0.854, 20.217], [3.281, 9.433, 17.978], [5.735, 4.333, 20.308], [1.94, 9.568, 19.776], [1.697, 2.639, 19.848], [9.316, 7.836, 23.937], [0.292, 7.632, 16.577], [0.252, 7.837, 22.413], [5.503, 7.835, 22.418], [2.916, 6.085, 23.513], [2.915, 2.588, 23.516], [4.065, 7.835, 23.941], [7.111, 6.016, 19.878], [2.916, 9.584, 23.515], [6.908, 2.586, 21.935], [6.872, 0.837, 23.888], [4.667, 7.866, 18.447], [4.141, 4.504, 13.646], [5.946, 7.725, 16.458], [6.686, 8.718, 14.635], [7.095, 5.923, 16.358], [1.748, 9.29, 16.016], [5.335, 2.629, 18.305], [8.099, 6.906, 14.554], [1.485, 2.598, 15.666], [9.63, 0.92, 18.014], [9.311, 5.101, 14.026], [8.526, 9.364, 18.076], [0.614, 9.413, 18.314], [0.599, 2.892, 18.107], [3.346, 1.405, 13.708], [0.59, 5.937, 18.403], [3.195, 6.239, 13.546], [2.715, 4.158, 16.687], [2.539, 7.142, 15.294], [1.23, 0.801, 16.844], [9.619, 4.333, 18.651], [3.705, 1.385, 16.367], [0.476, 10.275, 14.476]]}, "structure_after_r2SCAN": {"cell_angstrom": [10.5, 10.5, 29.0], "elements": "O O O Si O Si Si Si O O O O O O Si O Si Si O O O O O O Si O Si O O Si Si Si O Si O O O Si Si O O O O O O O O Si O O O Si O Si O O O O O O Si O Si O Si O Si O Si O Si O O O O O O O Hf O O O O O O Hf Hf Hf O Hf O Hf O O Hf O O O O O O O O O O Hf O O Hf O O O O Hf O Hf Hf O O O O Hf O Hf O O Hf O O O Hf Hf O O Hf Hf Hf Hf O Hf Hf O O Hf O O Th In Th O O Th Th In O O O O O In O O O In O O", "tags": "1010001111111110011110001100010101011111001110111010111000000010011100001121121121221222111112221212112112221122111122222121122111112122222122211111111111111111111111", "positions_angstrom": [[7.682, 8.993, 11.802], [4.009, 0.845, 5.653], [1.284, 1.641, 11.911], [4.506, 9.771, 5.768], [3.148, 3.468, 6.121], [2.521, 4.906, 6.717], [2.992, 4.999, 9.649], [8.961, 2.986, 9.14], [5.413, 9.999, 12.208], [1.572, 5.636, 10.143], [7.668, 4.377, 14.811], [2.786, 9.716, 12.248], [0.794, 8.068, 10.09], [9.533, 6.697, 11.434], [4.316, 1.011, 14.659], [4.399, 2.02, 8.013], [7.486, 9.611, 5.96], [3.969, 2.229, 9.625], [5.698, 1.77, 14.376], [3.387, 0.99, 10.528], [7.193, 1.131, 11.208], [7.993, 0.663, 5.818], [10.472, 0.589, 6.203], [8.596, 8.468, 5.545], [6.658, 10.146, 11.151], [6.828, 6.788, 10.862], [9.773, 7.464, 6.101], [3.448, 8.718, 5.057], [9.188, 4.302, 8.231], [2.663, 0.849, 11.999], [3.411, 1.947, 6.716], [8.234, 7.652, 10.964], [0.634, 7.739, 5.212], [10.362, 2.45, 11.876], [2.069, 1.305, 7.374], [4.622, 7.754, 13.158], [1.491, 6.803, 12.46], [9.474, 0.712, 14.101], [0.754, 6.758, 11.06], [7.566, 3.318, 9.822], [2.666, 6.396, 6.009], [0.243, 10.16, 8.598], [8.773, 8.455, 9.66], [2.861, 3.402, 9.831], [10.443, 3.845, 12.683], [9.349, 5.873, 6.028], [6.07, 9.837, 9.685], [4.184, 8.899, 12.109], [9.356, 1.426, 12.631], [8.902, 1.745, 8.097], [5.233, 2.699, 10.456], [9.834, 4.478, 6.742], [4.303, 8.114, 10.703], [6.723, 2.693, 11.031], [10.035, 2.666, 10.296], [1.863, 9.152, 6.897], [10.144, 7.732, 7.678], [6.03, 9.548, 5.187], [9.42, 3.087, 5.937], [0.948, 4.583, 6.891], [9.185, 1.55, 6.496], [3.348, 5.159, 8.074], [5.308, 6.918, 10.201], [7.209, 9.273, 7.522], [2.166, 7.961, 5.783], [6.89, 3.561, 12.344], [10.251, 8.652, 9.0], [4.352, 5.613, 10.359], [1.078, 0.036, 7.259], [4.611, 9.432, 7.366], [5.838, 8.989, 8.32], [5.655, 7.423, 8.709], [9.663, 1.897, 15.225], [3.109, 6.422, 17.66], [1.474, 4.426, 23.462], [2.846, 1.07, 19.182], [8.201, 7.839, 19.606], [3.912, 0.917, 23.512], [5.868, 3.712, 14.094], [4.423, 9.918, 14.764], [1.509, 2.679, 21.506], [8.084, 4.437, 19.744], [1.472, 0.926, 23.459], [6.725, 7.92, 23.463], [0.377, 0.971, 19.768], [5.35, 4.42, 21.989], [0.102, 4.422, 21.987], [8.018, 6.169, 23.087], [0.41, 4.394, 19.942], [6.851, 2.708, 19.356], [5.698, 9.766, 17.857], [1.91, 6.173, 19.472], [5.647, 6.091, 17.996], [3.915, 4.419, 23.513], [5.35, 0.918, 21.99], [9.163, 0.922, 23.515], [5.321, 4.641, 15.867], [1.511, 9.67, 21.505], [0.292, 4.859, 15.172], [9.166, 4.421, 23.512], [8.171, 10.341, 14.486], [0.423, 7.882, 19.827], [9.482, 2.674, 21.697], [8.046, 0.908, 19.428], [8.369, 6.17, 17.602], [8.017, 9.668, 23.088], [9.486, 9.674, 21.699], [4.233, 2.668, 21.699], [7.097, 9.638, 19.361], [8.162, 2.832, 17.748], [6.76, 6.171, 21.503], [9.484, 6.171, 21.693], [2.867, 4.287, 19.164], [4.352, 4.52, 17.664], [5.641, 7.957, 19.778], [1.5, 6.05, 16.232], [8.015, 2.671, 23.09], [4.235, 9.668, 21.697], [6.761, 9.665, 21.506], [6.725, 4.423, 23.459], [1.474, 7.919, 23.456], [4.42, 0.826, 17.997], [1.511, 6.167, 21.5], [9.691, 7.877, 18.106], [2.978, 7.958, 19.612], [4.235, 6.168, 21.696], [0.099, 0.924, 21.989], [5.541, 0.91, 19.817], [3.172, 9.513, 17.602], [5.574, 4.411, 19.846], [1.818, 9.652, 19.372], [1.567, 2.717, 19.439], [9.166, 7.919, 23.509], [0.237, 7.708, 16.17], [0.102, 7.92, 21.984], [5.353, 7.918, 21.99], [2.766, 6.168, 23.085], [2.765, 2.67, 23.088], [3.915, 7.918, 23.513], [7.032, 6.112, 19.48], [2.766, 9.667, 23.087], [6.758, 2.669, 21.506], [6.722, 0.919, 23.459], [4.568, 7.945, 18.03], [4.192, 4.455, 13.328], [5.748, 7.755, 16.14], [6.569, 8.818, 14.426], [6.971, 5.984, 16.031], [1.715, 9.37, 15.637], [5.272, 2.677, 17.92], [7.93, 6.975, 14.231], [1.369, 2.722, 15.343], [9.532, 0.972, 17.611], [9.222, 5.199, 13.768], [8.41, 9.433, 17.663], [0.506, 9.488, 17.897], [0.499, 2.971, 17.682], [3.24, 1.447, 13.443], [0.49, 6.029, 18.032], [3.242, 6.189, 13.394], [2.647, 4.245, 16.354], [2.591, 7.213, 15.054], [1.181, 0.87, 16.456], [9.513, 4.414, 18.219], [3.654, 1.519, 16.051], [0.339, 10.318, 14.133]]}, "run_times": ["melt and quench of 2 cells with the learned potential PET-MAD, 64 runs (166 atoms): 2,127 to 7,478 s each on 4 vCPUs (AMD EPYC, Intel Xeon).", "r²SCAN relaxation, 128 runs (166 atoms): 109 to 1,569 s each on 16 vCPUs (AMD EPYC, Intel Xeon).", "HSE06 single point, 4 runs (166 atoms): 486 to 1,029 s each on 16 vCPUs (AMD EPYC, Intel Xeon)."]}